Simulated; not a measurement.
{"formula": "Ti3NiIr2InAl2", "space_group": "Amm2", "property": "plasma frequency and Fermi velocity", "method": {"name": "r²SCAN", "program": "The DFT code and BoltzTraP2 26.3.1", "known_error": "In our tests on 28 metals, its plasma frequencies missed the measured ones by 13% in the median and were mostly too high, most of all in the magnets Fe and FeSn, at 1.7 and 2.6 times the measured."}, "notes": ["BoltzTraP2 interpolated the bands from 640 irreducible k-points. The sums over the Fermi surface are at 300 K, without spin–orbit coupling. The plasma frequency is Drude's, unscreened. All electrons are taken to have one mean free path λ, which isn't calculated. Correlations that make electrons heavier are left out."], "values": {"plasma_frequency_eV": 1.39, "rms_fermi_velocity_1e5_m_per_s": 2.48, "resistivity_times_mean_free_path_1e-16_ohm_m2": 65.5, "lowest_plasma_frequency_eV": 0.8, "highest_plasma_frequency_eV": 2.08, "resistivity_times_mean_free_path_along_best_axis_1e-16_ohm_m2": 31.2, "resistivity_times_mean_free_path_along_worst_axis_1e-16_ohm_m2": 165}, "structure": {"cell": {"a": 3.043, "b": 12.51, "c": 7.231}, "sites": [["Ti", "2a", 0, 0, 0], ["Ti", "4d", 0, 0.1997, 0.4217], ["Ni", "2a", 0, 0, 0.6414], ["Ir", "4e", 0.5, 0.1703, 0.1077], ["In", "2b", 0.5, 0, 0.3549], ["Al", "4e", 0.5, 0.1343, 0.7487]], "relaxed_in": "r²SCAN", "starting_structure": "a calculated one from the Open Quantum Materials Database"}, "ground_state": {"method": "r²SCAN", "program": "dft", "energy_above_hull_meV_per_atom": 30, "magnetic_order": "none"}, "notes_on_the_results": {"notes": ["The plasma frequency is 2.08 eV along a, 0.89 along b and 0.80 along c, with a root mean square of 1.39. On their own k-mesh, these sums have 0.18 states per eV and atom at the Fermi level.", "The resistivity times λ is 31.2 × 10⁻¹⁶ Ω m² along a, 131 along b and 165 along c, with a harmonic mean of 65.5."]}, "run_times": {"this_property": ["r²SCAN single point with band energies (9 atoms, 320 k-points, bands at 100 k-points): 26 s on 4 vCPUs (AMD EPYC).", "r²SCAN single point with band energies, 4 runs (9 atoms, 320 k-points): from 14 s (bands at 258 k-points) to 22 s (bands at 640 k-points) on 16 vCPUs (AMD EPYC), summing to 74 s.", "BoltzTraP2, band interpolation and Boltzmann transport, 3 runs (9 atoms, 5 bands): from 3 s (100 irreducible k-points) to 5 s (640 irreducible k-points) on 4 vCPUs (AMD EPYC), summing to 12 s.", "Together these used 22 vCPU-minutes."]}}